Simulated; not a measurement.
{"formula": "Mg4Ta2O9", "space_group": "P-3c1", "property": "point defect", "of": {"defect": "W on Ta's site"}, "method": {"name": "HSE06 supercell at one k-point, with the atoms relaxed from where r²SCAN left them after a search in PBEsol, and corrected for its size, with r²SCAN's changes of energy in a larger supercell of 270 atoms", "program": "VASP 6.6.1, with our DFT code for the band gap and the permittivities, and pydefect 0.10.1 for the correction", "known_error": "Twenty donors' levels were 0.13 eV from measured ones on average, but the eight deeper than 0.1 eV were 0.3 off and the worst 1.2; those tests had no larger supercell and no relaxation in the hybrid."}, "notes": ["Charges from +1 to −3 were calculated, in a supercell of 120 atoms whose images lie 10.3 Å apart. There, at one mean-value k-point, away from Γ, VASP relaxed 25 defect structures with PBEsol, and then, with r²SCAN, the best at each charge that the defect held. A relaxation stops, often at its first step in the second functional, once it is predicted to gain under 4 meV more in the first or 8 meV in the second, and that gain is counted. One that runs out of steps may have up to 50 meV left. The size correction (after Kumagai and Oba) uses a static permittivity of 11.4 to 12.9 by axis.", "Where W has a partly filled d or f shell, its levels are less sure, since its starting structures and spins come from semilocal functionals, and a hybrid too can misplace such a shell.", "Each charge's spin was chosen at a k-point that splits degenerate levels, and in PBEsol unless another came close there, so a higher one may be the true one. Only the nearest neighbours are listed, so longer bonds may be left out.", "Spin–orbit coupling is left out, though it is strong in the 5d shell of W, so any level or spin that involves that shell is less sure.", "The remaining notes are on the crystal's structure and ground state.", "In a wide-gap oxide of Ti, V, Nb, Ta, Mo or W, the gap in r²SCAN is typically 0 to 15% below the measured edge of absorption, by our tests."], "caution": "Some of these results are doubtful; see the notes after them.", "values": {"host_band_gap_eV": 6.04, "stable_charges": [1, 0, -1, -2], "further_charges_may_be_stable": true, "transition_levels": [{"charges": "+1/0", "above_valence_band_eV": 4.1, "below_conduction_band_eV": 1.94}, {"charges": "0/-1", "above_valence_band_eV": 5.14, "below_conduction_band_eV": 0.9}, {"charges": "-1/-2", "above_valence_band_eV": 5.46, "below_conduction_band_eV": 0.59}], "capture_of_a_carrier": {"charge_before": 0, "captures": "hole", "zero_phonon_line_eV": 4.1, "relaxation_energy_eV": 1.23, "mean_phonon_energy_meV": 84, "huang_rhys_factor": 14.6, "classical_barrier_to_nonradiative_capture_eV": 1.68, "emission_peak_if_radiative_eV": 2.87, "emission_width_at_300_K_eV": 0.79}}, "structure": {"cell": {"a": 5.156, "c": 14.03}, "sites": [["Mg", "4d", "1/3", "2/3", 0.0162], ["Mg", "4d", "1/3", "2/3", 0.3094], ["Ta", "4c", 0, 0, 0.1426], ["O", "6f", 0.2885, 0, 0.25], ["O", "12g", 0.0287, 0.3467, 0.9153]], "relaxed_in": "r²SCAN", "starting_structure": "a measured one from the Crystallography Open Database"}, "ground_state": {"method": "r²SCAN", "program": "our DFT code", "energy_above_hull_meV_per_atom": 0, "magnetic_order": "none"}, "notes_on_the_results": {"notes": ["VASP then relaxed the perfect cell and five of the defect's structures in HSE06, on the same lattice. The perfect cell's atoms moved by up to 0.01 Å, which gained 0.09 eV, and the defect's structures were given the same moves beforehand. The valence-band top is the perfect cell's highest level, moved by r²SCAN's step from its k-point to the true top. The gap of 6.04 eV is HSE06's by our DFT code on r²SCAN's structure, plus the 0.09 eV by which relaxing widened it at the cell's k-point. These values leave out spin–orbit coupling, which narrows the ground state's gap by 0.06 eV.", "With r²SCAN, VASP also relaxed the states that are stable or nearly so in a larger supercell, of 270 atoms whose images lie 15.5 Å apart, and corrected them likewise. That changed their energies by −0.02 eV at +1, 0.00 eV at 0, −0.01 eV at −1 and −0.04 eV at −2. HSE06 wasn't run in that cell, and its energies at those charges are given the same changes.", "As the Fermi level rises through the gap, the defect's charge goes from +1 to 0, then −1, then −2. (+1/0) lies 4.10 eV above the valence-band top and 1.94 eV below the conduction-band bottom. (0/−1) lies 5.14 eV above the valence-band top and 0.90 eV below the conduction-band bottom. (−1/−2) lies 5.46 eV above the valence-band top and 0.59 eV below the conduction-band bottom.", "Counting from the valence-band top, the study from r²SCAN's energies, in HSE06's gap of 5.95 eV on r²SCAN's structure, has (+1/0) at 4.27 eV; (0/−1) at 5.04 eV; (−1/−2) at 5.58 eV.", "At a charge of +1, it has 6 O at 1.82 to 2.05 Å, where Ta had 6 O at 1.89 to 2.11 Å. At a charge of 0, with one unpaired electron and 84% of the atoms' spin on one W, it has 6 O at 1.84 to 2.10 Å, where Ta had 6 O at 1.89 to 2.11 Å. At a charge of −1, it has 6 O at 1.95 to 2.07 Å, where Ta had 6 O at 1.89 to 2.11 Å. At a charge of −2, with one unpaired electron and 84% of the atoms' spin on one W, it has 6 O at 2.01 to 2.12 Å, where Ta had 6 O at 1.89 to 2.11 Å.", "At a charge of −3 the run of a structure that isn't among the stable ones in r²SCAN didn't finish soundly, and is left out.", "The defect's own relaxation in HSE06 gained 0.01 eV at +1, 0.08 eV at 0, 0.01 eV at −1 and 0.01 eV at −2.", "At a charge of 0 the defect can capture a hole from the valence-band top, which frees 4.10 eV. The atoms then move, by 1.6 amu^½ Å in mass-weighted distance, and give 1.23 eV to phonons, so the emission peaks at 2.87 eV. Of that relaxation, 0.35 eV is the correction for the cell's size, mostly for the ions' polarisation beyond it. The motion and its forces are only those within the cell. By the forces that set off that motion, the phonons' mean energy is 84 meV, and so the Huang–Rhys factor is 15. That makes the band 0.76 eV wide at half its height in the cold, and 0.79 eV at 300 K. The two states' parabolas cross 1.7 eV up, which is the classical barrier to capture without light. Any error in HSE06's gap passes into these energies. Stiff modes rule the phonons' mean energy, so the Huang–Rhys factor is a lower bound. This isn't the light of a transition within W's own d or f shells, which wasn't calculated. In our one test, HSE06 put the emission of C in GaN 0.6 eV too low.", "In the study in r²SCAN, the last electron at a charge of −2 is bound hardly more deeply, if at all, than one that traps itself in the perfect crystal, which gains 0.65 eV with its self-interaction avoided. So it may belong or pass to the host, and that charge may not be stable. In such a compound of Ta, HSE06's gap may be too wide as well as too narrow, and the levels' depths err with it."]}, "run_times": {"this_property": ["Our DFT code, HSE06 single point with band energies (30 atoms, 36 k-points, bands at 3 k-points): 1.7 min on 16 vCPUs (AMD EPYC).", "Our DFT code, r²SCAN single point with band energies (30 atoms, 72 k-points, bands at 4 k-points): 19 s on 4 vCPUs (Intel Xeon 6975P-C).", "Our DFT code, r²SCAN DFPT Γ-point phonons, permittivity and Born charges with their ground state (30 atoms, 36 k-points, further k-points of its own for the field's response): 61 s on 16 vCPUs (AMD EPYC).", "pydefect, finite-size charge corrections, 34 runs: 2 to 4 s each on 4 vCPUs (AMD EPYC), summing to 90 s.", "Its runs, timed or not, include those on the perfect crystal, and the semilocal search for the defect's structures."]}}